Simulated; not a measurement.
{"formula": "Ga2GeSe", "space_group": "I-42d", "property": "point defect", "of": {"defect": "Si on Ga's site"}, "method": {"name": "r²SCAN supercell at one k-point, searched from several starting structures in PBEsol, corrected for its size, and set against HSE06's band edges", "program": "VASP 6.6.1, with our DFT code for the band edges and the permittivity, and pydefect 0.10.1 for the correction", "known_error": "Twenty donors' levels were 0.15 eV from measured ones on average, but the seven deeper than 0.1 eV were 0.4 off and the worst 1.4; formation energies were 0.5 eV off for Schottky and Frenkel pairs, nearly all in halides, and a like calculation of neutral oxygen vacancies was 0.8 eV off."}, "notes": ["Charges from +1 to −1 were calculated, in a supercell of 48 atoms whose images lie 10.7 Å apart. There, at one mean-value k-point, away from Γ, VASP relaxed nine defect structures with PBEsol, and then, with r²SCAN, the best at each charge that the defect held. A relaxation stops, often at its first step in the second functional, once it is predicted to gain under 4 meV more in the first or 8 meV in the second, and that gain is counted. One that runs out of steps may have up to 50 meV left. The size correction (after Kumagai and Oba) uses a static permittivity of 15.5 to 16.4 by axis.", "Only the nearest neighbours are listed, so longer bonds may be left out."], "values": {"host_band_gap_eV": 1.2, "stable_charges": [1, 0], "transition_levels": [{"charges": "+1/0", "above_valence_band_eV": 1.19, "below_conduction_band_eV": 0.0, "kind": "shallow donor"}], "formation_energy_with_fermi_level_at_valence_band_top_eV": {"+1": 0.33, "0": 1.53, "-1": 3.19}, "formation_energy_with_fermi_level_in_mid_gap_eV": 0.93, "growth_for_these_energies": {"favours_the_defect": "most", "chemical_potentials_from_elements_at_0_K_eV": {"Si": 0.0, "Ga": -0.03}, "in_equilibrium_with": ["elemental Ge", "elemental Si", "solid GaSe from the Materials Project"]}}, "structure": {"cell": {"a": 5.728, "c": 11.579}, "sites": [["Ga", "8d", 0.2283, 0.25, 0.125], ["Ge", "4a", 0, 0, 0], ["Se", "4b", 0, 0, 0.5]], "relaxed_in": "r²SCAN", "starting_structure": "a calculated one from the Alexandria database"}, "ground_state": {"method": "r²SCAN", "program": "our DFT code", "energy_above_hull_meV_per_atom": 0, "magnetic_order": "none"}, "notes_on_the_results": {"notes": ["Aligned by the mean electrostatic potential, HSE06's valence-band top lies 0.15 eV below r²SCAN's, and its conduction-band bottom 0.22 eV above r²SCAN's, whose gap is 0.83 eV with the supercell's settings. Unless it is said below, a deep level stays put while those edges move, so its depth changes by that edge's shift.", "The level (+1/0) is shallow: no deeper state of its electron was found by a search that began in PBEsol, and a hydrogen-like model with a calculated band mass of 0.076 free-electron masses binds it by under 0.01 eV. No negative state was found to be stable in the gap (though the crossing (+1/−1) lies only 0.23 eV inside the conduction band).", "At a charge of +1, it has 2 Ge at 2.40 Å and 2 Se at 2.43 Å, where Ga had 2 Ge at 2.42 Å and 2 Se at 2.56 Å.", "At a charge of −1 it or the atoms near it can rearrange, but the best such structure that was found misses being stable by 0.47 eV where it comes nearest: it has 2 Ge at 2.46 to 2.49 Å and 2 Se at 2.61 Å, where Ga had 2 Ge at 2.42 Å and 2 Se at 2.56 Å, and lies 0.5 Å off the site.", "The remaining notes are on the crystal's structure and ground state.", "At its size, the gap in r²SCAN is typically 20 to 40% too narrow, by our tests, and can be under half the real one."]}, "run_times": {"this_property": ["Our DFT code, r²SCAN single point (8 atoms, 75 k-points): 15 s on 4 vCPUs (Intel Xeon).", "Our DFT code, HSE06 single point with band energies (8 atoms, 75 k-points, bands at 1 k-point): 26 s on 16 vCPUs (AMD EPYC).", "Our DFT code, r²SCAN single point with band energies (8 atoms, 5×5×5 k-mesh, bands at 4 k-points): 10 s on 4 vCPUs (AMD EPYC).", "Our DFT code, r²SCAN DFPT Γ-point phonons, permittivity and Born charges with their ground state (8 atoms, 147 k-points, further k-points of its own for the field's response): 79 s on 16 vCPUs (AMD EPYC).", "pydefect, finite-size charge corrections, 8 runs: 2 to 3 s each on 4 vCPUs (AMD EPYC), summing to 20 s.", "Its runs, timed or not, include those on the perfect crystal, and any on an element, but not those behind its hull of competing phases."]}}